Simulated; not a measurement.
{"formula": "TlNpSe2F", "space_group": "P2_1/m", "property": "band gap", "method": {"name": "HSE06, without phonons or spin–orbit coupling", "program": "dft", "known_error": "We have no test on such magnets, and in our tests on four magnetic dioxides of actinides HSE06 missed the measured gap by 0.3 eV on average."}, "notes": ["Whether the gap is direct is judged in the zone of the magnetic cell, which is twice as large as the crystal's primitive cell and folds its bands.", "Spin–orbit coupling, which is left out, splits a partly filled f shell, and may change this gap markedly.", "The remaining notes are on the crystal's structure and ground state.", "A partly filled 5f shell has several states in r²SCAN, and a calculation can end in one that is up to 0.1 eV per atom above the lowest, with another gap and another ranking of the magnetic orders.", "The ground state's moments on neptunium are the spins alone, without the orbital moments that spin–orbit coupling brings. The real moments on neptunium, and their order, may be quite different, or they may vanish.", "r²SCAN puts the filled 5f levels of neptunium too high and the empty ones too low, so the real gap may be much wider than r²SCAN's.", "r²SCAN+rVV10 can choose the wrong magnetic order, or give one to a crystal that really has none."], "values": {"band_gap_eV": 1.93, "gap_type": "indirect", "least_direct_gap_eV": 2.11, "band_gap_with_spin_orbit_eV": null}, "structure": {"cell": {"a": 7.801, "b": 4.172, "c": 8.928, "beta": 106.5}, "sites": [["Tl", "2e", 0.2286, 0.25, 0.3131], ["Np", "2e", 0.3117, 0.25, 0.8189], ["Se", "2e", 0.6593, 0.25, 0.3821], ["Se", "2e", 0.6947, 0.25, 0.9605], ["F", "2e", 0.0331, 0.25, 0.7429]], "relaxed_in": "r²SCAN+rVV10", "starting_structure": "a calculated one from the Alexandria database"}, "ground_state": {"method": "r²SCAN+rVV10", "program": "dft", "energy_above_hull_meV_per_atom": 123, "band_gap_eV": 1.04, "band_gap_with_spin_orbit_eV": 0.95, "magnetic_order": "antiferromagnetic"}, "notes_on_the_results": {"notes": ["HSE06 with spin–orbit coupling isn't set up here for magnets. The change that the coupling makes in r²SCAN+rVV10 would leave a gap of 1.84 eV, but what it does to this partly filled shell there needn't hold in HSE06."]}, "run_times": {"this_property": ["HSE06 single point with band energies, 2 runs (20 atoms, 15 k-points, bands at 10 k-points, spin-polarised): 17 to 19 min each on 16 vCPUs.", "PBEsol+U single point, 2 runs (20 atoms, 6 k-points, spin-polarised): 13 to 66 s each on 4 vCPUs (AMD EPYC).", "PBEsol+U search for the lowest filling of the orbitals (20 atoms, 6 k-points, spin-polarised, light settings): 2.9 min on 4 vCPUs (Intel Xeon).", "Together these used 10 vCPU-hours."]}}